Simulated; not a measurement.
{"property": "migration barrier of a dopant or an impurity", "host": "AlN", "host_structure": "wurtzite", "guest": "Mn", "defect": "interstitial Mn", "charge": 1, "unpaired_electrons": 0, "choice_of_charge": "A rough first look in r²SCAN tried the charges +3, +2, +1 and 0. This one was taken as the lowest of those over part of the gap. It needn't be the stable one at a given Fermi level.", "definition": "The highest point of the lowest path that was found on which the guest can travel without end in at least one direction, counted from the defect's lowest form (a form is a relaxed local minimum), at a fixed charge and spin. As for diffusion in equilibrium, the path needn't pass through that form, though a guest that starts there has to get out of it first. The guest may take a host atom's site while that atom stays beside it (within 3.3 Å for the lowest form, unless the path has a lower one, and about 4.7 Å on the way, or 0.3 Å more in the larger cell). It leaves out the energy to form the defect, and any trapping at others.", "method": "Plane-wave PAW DFT in our DFT code, on the host's r²SCAN lattice, with the supercell fixed and all atoms free. Forms were relaxed from many starts and joined by climbing-image elastic bands, in r²SCAN at 420 eV, in 96 sites with one mean-value k-point. The search then went on from its low forms and hops in 300 sites with the Γ point. In all it took 312 relaxations and 247 bands in r²SCAN. r²SCAN's barrier is from single points on the deciding structures, at 520 eV with one mean-value k-point. HSE06's adds to each of those the change from r²SCAN to HSE06 in the 96-site cell, where both relaxed the forms and the bands. HSE06 had no search of its own. The barrier has no spin polarisation. Single points at 420 eV, with the searches' k-points, then tested the lowest form and the highest saddle against r²SCAN's triplet and, if that lay under 2.5 eV above, against a start with opposite spins. Warnings about magnetism can come from those. A charged cell has a uniform background, and no correction, which would nearly cancel in a barrier. There is no zero-point, thermal, spin–orbit or added dispersion term.", "known_errors": "Against measured barriers of interstitials, r²SCAN missed 13 in covalent semiconductors, mostly silicon, by 0.11 eV on average (at worst 0.75 too low); 5 of H, Li and He in TiO₂, SnO₂ and In₂O₃ by 0.42 eV on average (at worst 1.15 too low); and 10 loosely measured ones, most in nitrides, by 0.43 eV on average (at worst 1.15 too low). HSE06 did about as well. None was of a halogen or in HfO₂, ZrO₂ or Al₂O₃, and a measured barrier can include trapping or be along a harder direction. The search can miss a lower form or path. A second one, with other random starts and twice the effort, moved 3 of 97 barriers by over 0.1 eV. VASP, on the same structures, came within 0.02 eV of 18 r²SCAN barriers of closed-shell defects in hosts with a gap, on average, and 0.11 at worst.", "doubts": ["Some of these results are doubtful; see the notes after them."], "migration_barrier_eV": {"r2SCAN": 3.19, "HSE06": 3.22}, "r2SCAN_barrier_is_for_travel": "within the (0 0 1) plane", "directions": {"about": "These are r²SCAN's as relaxed, and those by extent count from form A. Directions and planes are in the conventional cell, and stand for their equivalents, which together may span more dimensions than one path does. All but the lowest had a lighter search, and so are upper bounds.", "r2SCAN_barriers_by_extent_of_travel_eV": {"within the (0 0 1) plane": 3.19, "in all three dimensions": 4.13}}, "path": {"about": "Structures and energies here are r²SCAN's as relaxed, before the final single points, and energies count from form A. A letter stands for all of a form's copies by symmetry, and a hop may be taken either way. Up to five of the lowest forms are listed, with those on the path. Other atoms than those named may lie well off their sites.", "forms": {"A": {"r2SCAN_energy_eV": 0.0, "is": "Mn between the sites. Nearest to the guest are 6 N at 2.12 to 2.22 Å, 3 Al at 2.18 Å and at least 3 Al at 2.51 Å."}, "B": {"r2SCAN_energy_eV": 2.88, "is": "Mn between the sites. Nearest to the guest are 1 N at 1.63 Å."}, "C": {"r2SCAN_energy_eV": 2.95, "is": "Mn between the sites. Nearest to the guest are 1 N at 1.71 Å, 1 N at 2.14 Å and 1 Al at 2.14 Å."}, "D": {"r2SCAN_energy_eV": 3.09, "is": "Mn 0.9 Å from a site of Al, with a displaced Al atom 2.1 Å from it. Nearest to the guest are 1 N at 1.76 Å and 1 Al at 2.12 Å."}, "E": {"r2SCAN_energy_eV": 3.72, "is": "Mn between the sites. Nearest to the guest are 1 N at 1.62 Å and 1 N at 2.08 Å."}}, "hops": [{"hop": 1, "between": ["A", "C"], "largest_moves": "Mn by 1.7 Å", "r2SCAN_energies_along_it_eV": [0.0, 0.37, 0.83, 2.17, 3.0, 3.19, 2.98, 2.95], "is_the_highest": true, "its_moments_or_occupations_change_on_the_way": true}], "a_sequence_of_hops_that_repeats": [1, 1], "at_the_highest_saddle": "Nearest to the guest are 1 N at 1.67 Å and 1 N at 2.03 Å."}, "other_spins_with_energies_over_this_lowest_form": [{"unpaired_electrons": 4, "lowest_form_eV": {"r2SCAN": 0.37, "HSE06": 0.16}, "top_of_its_path_eV": {"r2SCAN": 0.92, "HSE06": 0.72}}, {"unpaired_electrons": 2, "lowest_form_eV": {"r2SCAN_in_the_smaller_cell": 0.64}, "top_of_its_path_eV": {"r2SCAN_in_the_smaller_cell": 1.69}}], "r2SCAN_as_relaxed_by_sites_in_the_supercell_eV": {"96": 3.11, "300": 3.19, "96, for the larger cell's form and saddle": 3.18}, "structures": {"about": "The cells are the host's r²SCAN ones. The atoms are those within 4.5 Å of the guest, in Å from it, as r²SCAN relaxed them. The saddle needn't lie beside the lowest form.", "space_group": "P6_3mc (186)", "conventional_cell_ang": [[3.107, 0.0, 0.0], [-1.553, 2.69, 0.0], [0.0, 0.0, 4.978]], "supercell_ang": [[0.0, 0.0, 14.935], [15.533, 0.0, 0.0], [-7.767, 13.452, 0.0]], "lowest_form": ["Mn 0.00 0.00 0.00", "N -1.58 -0.91 1.08", "N 0.00 1.82 1.08", "N 1.58 -0.91 1.08", "Al 0.00 2.00 -0.88", "Al -1.73 -1.00 -0.88", "Al 1.73 -1.00 -0.88", "N -1.53 0.88 -1.34", "N 1.53 0.88 -1.34", "N 0.00 -1.77 -1.34", "Al 1.58 0.91 1.72", "Al -1.58 0.91 1.72", "Al 0.00 -1.83 1.72", "Al -3.12 1.80 -0.78", "Al 3.12 1.80 -0.78", "Al 0.00 -3.60 -0.78", "Al 1.55 0.90 -3.28", "Al -1.55 0.90 -3.28", "Al 0.00 -1.79 -3.28", "N -3.12 1.80 1.11", "N 3.12 1.80 1.11", "N 0.00 -3.60 1.11", "N 0.00 3.70 -1.44", "N -3.21 -1.85 -1.44", "N 3.21 -1.85 -1.44", "Al 0.00 3.60 1.70", "Al -3.12 -1.80 1.70", "Al 3.12 -1.80 1.70", "N 1.55 0.90 3.60", "N -1.55 0.90 3.60", "N 0.00 -1.79 3.60", "N 0.00 1.80 -3.85", "N -1.56 -0.90 -3.85", "N 1.56 -0.90 -3.85"], "highest_saddle": ["Mn 0.00 0.00 0.00", "N -1.31 -0.36 0.98", "N 0.59 0.70 -1.82", "Al 0.87 0.98 1.66", "Al -1.15 -0.24 -1.87", "N 2.10 -0.14 0.70", "Al 2.17 -0.23 -1.25", "N 0.57 2.57 0.75", "Al -1.07 -2.13 1.40", "Al 0.53 2.52 -1.17", "N -1.08 -2.09 -1.90", "N 0.51 -2.90 0.74", "Al 0.50 -2.84 -1.17", "Al -2.70 0.73 1.39", "Al 2.05 -1.97 1.33", "N -2.70 0.74 -1.89", "N 2.10 -2.01 -1.79", "N 0.56 0.75 3.41", "N -2.59 2.49 0.74", "Al -2.59 2.48 -1.17", "Al -1.04 3.40 1.34", "Al 0.59 0.73 -3.73", "N -1.03 3.38 -1.76", "Al -1.05 -0.20 3.82", "Al 3.69 0.72 1.31", "N -1.03 -2.02 3.28", "N -2.61 -2.93 0.72", "Al -2.60 -2.91 -1.18", "N 3.67 0.71 -1.78", "N -4.19 -0.19 0.72", "N -2.61 0.73 3.28", "N -1.05 -0.20 -4.13", "Al 2.13 3.47 1.33", "N 2.07 -1.97 3.23", "Al -4.17 -0.20 -1.18", "N 2.08 3.40 -1.76", "Al -1.05 -2.11 -3.77", "Al 2.12 -0.21 3.91", "N 3.64 2.51 0.73"]}, "notes_on_the_results": {"doubts": ["The lowest form's or the saddle's largest moves, in the smaller cell and then in HSE06, add up to over 0.8 Å, so HSE06's value is less sure.", "At the highest saddle the closed shell isn't the lowest electronic state. With opposite spins free to part, and no net moment, a single point is lower in r²SCAN by 0.67 eV; in HSE06, on r²SCAN's structure in the smaller cell, by 0.93 eV; in HSE06, at its own highest saddle in the smaller cell, by 0.40 eV. In r²SCAN a state with two unpaired electrons is 0.81 eV lower than the closed shell. The barrier as calculated is the closed shell's, and so may be too high.", "If the spin changes on the way, to 4 unpaired electrons, the barrier in r²SCAN could be as low as 0.92 eV. The crossing between the spins wasn't calculated.", "If the spin changes on the way, to 4 unpaired electrons, the barrier in HSE06 could be as low as 0.72 eV. The crossing between the spins wasn't calculated.", "If the spin changes on the way, to 2 unpaired electrons, the barrier in r²SCAN in the smaller cell could be as low as 1.69 eV. The crossing between the spins wasn't calculated."]}, "warnings_in_any_run_including_those_set_aside": {"cutoff_below_recommended": "The cutoff of 420 eV is below the recommended 500 eV.", "changed_orbitals": "An atom's p, d or f electrons moved to other orbitals or atoms between two SCF runs.", "neb_electronic_states": "The barrier may be based on energies from two different electronic states.", "neb_end_point": "The first end point is at least 0.223 eV higher than another geometry on the same side of the energy maximum, so the barrier from this end point is underestimated.", "barrier_in_doubt": "The path is highest at an end point, so it has no barrier, to the accuracy of force_tolerance.", "changed_spin": "The magnetic moment of an atom or the cell changed by 0.3 Bohr magnetons between two SCF runs.", "lost_moment": "An atom or the cell lost its initial magnetic moment.", "changed_order": "The magnetic order differs from the initial order or from that of an earlier SCF run."}, "run_times": ["a first look at one charge, with several r²SCAN relaxations side by side, in our DFT code (97 atoms): 451 s on 16 vCPUs (AMD EPYC).", "a stretch of the search, which is many r²SCAN relaxations and elastic bands, in our DFT code, 9 runs (97 to 301 atoms): 3,344 to 7,170 s each on 16 vCPUs (AMD EPYC, Intel Xeon).", "r²SCAN single point, in our DFT code, 12 runs (97 atoms): 9 to 55 s each on 16 vCPUs (AMD EPYC).", "a stretch of the search, which is many r²SCAN relaxations and elastic bands, in our DFT code (97 atoms): 5,823 s on 32 vCPUs (AMD EPYC).", "r²SCAN single point, at the higher cutoff and on the finer mesh, in our DFT code, 5 runs (301 atoms): 56 to 103 s each on 16 vCPUs (AMD EPYC).", "relaxations in r²SCAN and then in HSE06, in our DFT code, 2 runs (97 atoms): 47 to 137 s each on 16 vCPUs (AMD EPYC).", "elastic bands in r²SCAN and then in HSE06, with their ends' relaxations, in our DFT code, 3 runs (97 atoms): 636 to 789 s each on 16 vCPUs (AMD EPYC).", "HSE06 single point, in our DFT code, 2 runs (97 atoms): 40 to 83 s each on 16 vCPUs (AMD EPYC).", "r²SCAN single points that test a closed shell against spin-polarised states, in our DFT code (301 atoms): 317 s on 16 vCPUs (AMD EPYC).", "r²SCAN and HSE06 single points that test a closed shell against spin-polarised states, in our DFT code, 2 runs (97 atoms): 287 to 433 s each on 16 vCPUs (AMD EPYC)."]}